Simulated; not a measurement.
{"formula": "Nb2O5", "space_group": "C2/c", "property": "a dopant's or impurity's charge states, levels and formation energy", "of": {"defect": "Sb on Nb's site"}, "series": ["Guests on Nb's site in Nb2O5 (C2/c)", "Sb on Nb's site in different crystals"], "results": {"r²SCAN": {"method": {"name": "r²SCAN supercell at one k-point, searched from several starting structures in PBEsol, corrected for its size, and set against HSE06's band edges, with the energies of the states that are stable or nearly so from a larger supercell of 168 atoms", "program": "VASP 6.6.1 for the supercells and the alignment of the band edges, and our DFT code for the host's permittivities, gap in HSE06 and competing phases, with our own scripts for the search, the relaxations and the size correction", "known_error": "As it's run here, against 16 measured levels of s and p elements on a site (12 in Si or Ge), this method was 0.09 eV off on average, or 7% of the gap (34% at worst), where guessing mid-gap is 31% off. That passed our mark. It gave no value for 2 more. The tests of the method as it's run here weren't blind: the calculation, and our rules for which values count, were refined after results on those cases had been seen, though nothing was fitted to them. Formation energies were checked only for 8 interstitial 3d metals in Si, and were 0.43 eV (16%) from measured ones on average, and mostly too low.", "formation_energies": "They are VASP's, all raised by 0.77 eV, which is our DFT code's difference from it on single points at a charge of 0, each with its own elements. That is because VASP's PAW files here are lighter. The codes' difference can change with the guest's valence and bonds, so at another charge most of that shift may not apply."}, "values": {"host_band_gap_in_HSE06_eV": 4.06, "stable_charges": [0, -2], "further_charges_may_be_stable": true, "transition_levels": [{"charges": "0/-2", "above_valence_band_eV": 3.82, "below_conduction_band_eV": 0.24}], "formation_energy_with_fermi_level_at_valence_band_top_eV": {"0": 0.11, "-2": 7.75}, "formation_energy_with_fermi_level_in_mid_gap_eV": 0.11, "growth_for_these_energies": {"favours_the_defect": "most", "chemical_potentials_from_elements_at_0_K_eV": {"Sb": -1.87, "Nb": -6.83}, "in_equilibrium_with": ["solid NbSbO₅ from our own calculations"]}}, "bader_charges": {"method": "Bader's partition of r²SCAN's density in our DFT code, on VASP's structures and spins, in units of e. They are usually much smaller than formal charges.", "by_the_cell's_charge": {"+2": {"guest": 3.12, "atom_that_it_replaces": 2.88, "nearest_neighbours": [{"element": "O", "count": 6, "mean_charge": -1.04, "in_the_perfect_crystal": -1.17}]}, "+1": {"guest": 3.16, "atom_that_it_replaces": 2.88, "nearest_neighbours": [{"element": "O", "count": 6, "mean_charge": -1.15, "in_the_perfect_crystal": -1.17}]}, "0": {"guest": 3.16, "atom_that_it_replaces": 2.88, "nearest_neighbours": [{"element": "O", "count": 6, "mean_charge": -1.22, "in_the_perfect_crystal": -1.17}]}, "−2": {"guest": 2.26, "atom_that_it_replaces": 2.88, "nearest_neighbours": [{"element": "O", "count": 6, "mean_charge": -1.18, "in_the_perfect_crystal": -1.17}]}}}, "second_code": {"method": "Our DFT code repeated the stable states in r²SCAN as single points on VASP's structures and spins, with its own PAW files and its own energies of the elements. It then searched each for a lower electronic state, with the spin free and the atoms held. The structures, the band edges, any change in a larger supercell and any hydrogen-like estimate are taken from the first calculation, so those aren't checked.", "formation_energy_from_the_elements_in_mid_gap": {"dft_eV": 5.07, "difference_as_percent": 17.8}, "search_by_charge": {"+2": "It found no state more than 0.05 eV lower.", "+1": "It found no state more than 0.05 eV lower.", "0": "It found no state more than 0.05 eV lower.", "−2": "It found no state more than 0.05 eV lower."}}}, "HSE06": {"method": {"name": "HSE06 supercell at one k-point, with the atoms relaxed from where r²SCAN left them after a search in PBEsol, and corrected for its size, with r²SCAN's changes of energy in a larger supercell of 168 atoms", "program": "Our DFT code, after the semilocal runs in VASP 6.6.1, with our own scripts for the search, the relaxations and the size correction", "known_error": "As it's run here, against 18 measured levels of s and p elements on a site (13 in Si or Ge), this method was 0.08 eV off on average, or 9% of the gap (36% at worst), and mostly too high, where guessing mid-gap is 32% off. That passed our mark. The tests of the method as it's run here weren't blind: the calculation, and our rules for which values count, were refined after results on those cases had been seen, though nothing was fitted to them."}, "values": {"host_band_gap_eV": 4.08, "stable_charges": null, "transition_levels": [{"charges": "+1/0", "above_valence_band_eV": null, "below_conduction_band_eV": null}, {"charges": "0/-2", "above_valence_band_eV": null, "below_conduction_band_eV": null}]}}, "DD-RSH-CAM": {"method": {"name": "DD-RSH-CAM supercell at one k-point, with the atoms relaxed from where r²SCAN left them after a search in PBEsol, and corrected for its size, with r²SCAN's changes of energy in a larger supercell of 168 atoms", "program": "Our DFT code, after the semilocal runs in VASP 6.6.1, with our own scripts for the search, the relaxations and the size correction", "known_error": "As it's run here, against 16 measured levels of s and p elements on a site (13 in Si or Ge), this method was 0.10 eV off on average, or 10% of the gap (42% at worst), and mostly too high, where guessing mid-gap is 31% off. That passed our mark. It gave no value for 2 more. The tests of the method as it's run here weren't blind: the calculation, and our rules for which values count, were refined after results on those cases had been seen, though nothing was fitted to them."}, "values": {"host_band_gap_eV": 4.82, "stable_charges": null, "transition_levels": [{"charges": "+1/0", "above_valence_band_eV": null, "below_conduction_band_eV": null}, {"charges": "0/-2", "above_valence_band_eV": null, "below_conduction_band_eV": null}]}}}, "formation_energy_from_the_elements_in_mid_gap": {"about": "The guest comes from its element at 0 K, and any atom that it replaces returns to its own, so no compound limits their chemical potentials. The Fermi level is in the middle of HSE06's gap, and each method has its own lowest charge there. The elements have r²SCAN's structures and magnetic orders in each method, but for weak moments and moves worth under 0.05 eV, and any change that r²SCAN found in a larger supercell is added in each. Unless it's noted otherwise, the r²SCAN and rev-vdW-DF2 values are VASP's, shifted by our DFT code's difference from it on single points in r²SCAN. The HSE06 value comes from the same code and supercells as its levels, with no dispersion forces. The rev-vdW-DF2 value comes from single points in VASP on r²SCAN's structures and spins, at each charge within 0.5 eV of the lowest in r²SCAN. HSE06's and rev-vdW-DF2's formation energies haven't been checked against measurements. HSE06's value rests on elemental Nb, and a hybrid is poorly suited to a metal with partly filled d bands. The shift of VASP's values is 0.77 eV upwards.", "r²SCAN": {"program": "VASP, shifted towards our DFT code", "charge": 0, "energy_eV": 5.07}, "HSE06": {"program": "our DFT code", "charge": 0, "energy_eV": 5.12, "by_charge_with_fermi_level_at_valence_band_top_eV": {"0": 5.12}}, "rev-vdW-DF2": {"program": "VASP, shifted towards our DFT code", "charge": 0, "energy_eV": 5.14}, "agreement": {"on_the_sign": "they agree", "spread_eV": 0.07, "spread_as_percent_of_the_mean_size": 1}}, "explaining_quantities": {"about": "These are for the first supercell, and the charges that came out stable, except those whose energy is only an estimate. Each functional relaxes from the last one's structure, and stops once it's predicted to gain under 8 meV more (16 in r²SCAN, after its first step), so distances may be a few hundredths of an Å off its own minimum, or still the last one's. One k-point can split bonds that should be equal, by as much as 6% for a soft centre in a narrow gap, and so a splitting of that size doesn't show a real distortion. A guest's move off its site may be false too. Orbitals are Kohn–Sham ones at the supercell's one k-point, which misses the band edges, and count from that functional's own valence-band top with no correction for the cell's charge, so they aren't transition levels. The nearest atoms needn't all be bonded.", "host_band_edges_on_r²SCAN's_structure_with_the_mean_potentials_aligned": {"r²SCAN": {"valence_band_top_eV": 0.0, "conduction_band_bottom_eV": 3.01}, "HSE06": {"valence_band_top_eV": -0.7, "conduction_band_bottom_eV": 3.36}}, "host_static_permittivity_in_r²SCAN_principal_values": [17.1, 30.3, 58.0], "r²SCAN": {"moments_and_shares": "within VASP's atomic spheres", "nearest_atoms_of_the_replaced_atom_Å": {"O": [1.82, 1.93, 1.96, 2.06, 2.13, 2.23]}, "by_charge": {"+2": {"is_settled": false, "nearest_atoms_Å": {"O": [1.89, 1.91, 1.92, 2.03, 2.07, 2.14]}, "guest_off_its_site_Å": 0.16, "largest_move_of_a_host_atom_Å": 0.72, "the_cell's_moment_μB": 0, "highest_filled_orbital": {"eV": -0.06, "percent_on_the_guest": 0}, "lowest_empty_orbital": {"eV": 2.87, "percent_on_the_guest": 0}}, "+1": {"is_settled": false, "nearest_atoms_Å": {"O": [1.94, 1.96, 1.98, 1.99, 2.0, 2.0]}, "guest_off_its_site_Å": 0.22, "largest_move_of_a_host_atom_Å": 0.14, "the_cell's_moment_μB": 1, "moment_on_the_guest_μB": -0.01, "highest_filled_orbital": {"eV": -0.1, "percent_on_the_guest": 0}, "lowest_empty_orbital": {"eV": 0.79, "percent_on_the_guest": 0}}, "0": {"nearest_atoms_Å": {"O": [1.92, 1.95, 1.97, 1.99, 2.02, 2.04]}, "guest_off_its_site_Å": 0.15, "largest_move_of_a_host_atom_Å": 0.13, "the_cell's_moment_μB": 0, "highest_filled_orbital": {"eV": -0.08, "percent_on_the_guest": 0}, "lowest_empty_orbital": {"eV": 3.06, "percent_on_the_guest": 2}}, "-2": {"nearest_atoms_Å": {"O": [2.0, 2.09, 2.14, 2.2, 2.29, 2.4]}, "guest_off_its_site_Å": 0.07, "largest_move_of_a_host_atom_Å": 0.22, "the_cell's_moment_μB": 0, "highest_filled_orbital": {"eV": 2.1, "percent_on_the_guest": 26}, "lowest_empty_orbital": {"eV": 3.11, "percent_on_the_guest": 0}}}}, "HSE06": {"moments_and_shares": "Hirshfeld's and Voronoi's, in our DFT code", "nearest_atoms_of_the_replaced_atom_Å": {"O": [1.78, 1.91, 1.94, 2.07, 2.12]}, "by_charge": {"+2": {"is_settled": false, "nearest_atoms_Å": {"O": [1.88, 1.91, 1.92, 2.02, 2.04, 2.14]}, "guest_off_its_site_Å": 0.18, "largest_move_of_a_host_atom_Å": 0.72, "the_cell's_moment_μB": 0, "highest_filled_orbital": {"eV": -0.1, "percent_on_the_guest": 0}, "lowest_empty_orbital": {"eV": 4.23, "percent_on_the_guest": 2}}, "+1": {"is_settled": false, "nearest_atoms_Å": {"O": [1.94, 1.96, 1.99, 2.0, 2.01, 2.02]}, "guest_off_its_site_Å": 0.23, "largest_move_of_a_host_atom_Å": 0.16, "the_cell's_moment_μB": 1, "moment_on_the_guest_μB": 0.02, "highest_filled_orbital": {"eV": -0.15, "percent_on_the_guest": 0}, "lowest_empty_orbital": {"eV": 2.21, "percent_on_the_guest": 1}}, "0": {"is_settled": false, "nearest_atoms_Å": {"O": [1.91, 1.95, 1.98, 2.01, 2.03, 2.04]}, "guest_off_its_site_Å": 0.14, "largest_move_of_a_host_atom_Å": 0.13, "the_cell's_moment_μB": 0, "highest_filled_orbital": {"eV": -0.12, "percent_on_the_guest": 0}, "lowest_empty_orbital": {"eV": 4.22, "percent_on_the_guest": 2}}, "-2": {"is_settled": false, "nearest_atoms_Å": {"O": [1.97, 2.08, 2.14, 2.31, 2.41]}, "guest_off_its_site_Å": 0.11, "largest_move_of_a_host_atom_Å": 0.31, "the_cell's_moment_μB": 0, "highest_filled_orbital": {"eV": 2.03}, "lowest_empty_orbital": {"eV": 4.28, "percent_on_the_guest": 0}}}}, "DD-RSH-CAM": {"moments_and_shares": "Hirshfeld's and Voronoi's, in our DFT code", "nearest_atoms_of_the_replaced_atom_Å": {"O": [1.77, 1.9, 1.94, 2.06, 2.12]}, "by_charge": {"+2": {"is_settled": false, "nearest_atoms_Å": {"O": [1.87, 1.9, 1.91, 2.0, 2.02, 2.13]}, "guest_off_its_site_Å": 0.19, "largest_move_of_a_host_atom_Å": 0.72, "the_cell's_moment_μB": 0, "highest_filled_orbital": {"eV": -0.11, "percent_on_the_guest": 0}, "lowest_empty_orbital": {"eV": 5.03, "percent_on_the_guest": 2}}, "+1": {"is_settled": false, "nearest_atoms_Å": {"O": [1.93, 1.95, 1.96, 1.98, 2.01, 2.01]}, "guest_off_its_site_Å": 0.25, "largest_move_of_a_host_atom_Å": 0.13, "the_cell's_moment_μB": 1, "moment_on_the_guest_μB": 0.02, "highest_filled_orbital": {"eV": -0.16, "percent_on_the_guest": 0}, "lowest_empty_orbital": {"eV": 3.77, "percent_on_the_guest": 2}}, "0": {"is_settled": false, "nearest_atoms_Å": {"O": [1.9, 1.95, 1.98, 2.0, 2.02, 2.03]}, "guest_off_its_site_Å": 0.14, "largest_move_of_a_host_atom_Å": 0.13, "the_cell's_moment_μB": 0, "highest_filled_orbital": {"eV": -0.14, "percent_on_the_guest": 0}, "lowest_empty_orbital": {"eV": 4.99, "percent_on_the_guest": 1}}, "-2": {"is_settled": false, "nearest_atoms_Å": {"O": [1.94, 2.04, 2.09, 2.39, 2.46]}, "guest_off_its_site_Å": 0.15, "largest_move_of_a_host_atom_Å": 0.36, "the_cell's_moment_μB": 0, "highest_filled_orbital": {"eV": 2.17, "percent_on_the_guest": 32}, "lowest_empty_orbital": {"eV": 5.04, "percent_on_the_guest": 0}}}}}, "structure": {"host": {"relaxed_in": "r²SCAN", "relaxed_by": "our DFT code", "cell": {"a": 12.795, "b": 4.893, "c": 5.577, "beta": 104.55}, "sites": [["Nb", "8f", 0.1403, 0.2423, 0.2512], ["O", "4e", 0, 0.1056, 0.25], ["O", "8f", 0.1099, 0.4453, 0.9734], ["O", "8f", 0.2055, 0.07, 0.6279]], "starting_structure": "a measured one from the Crystallography Open Database"}, "defect_in_r²SCAN": {"supercell_vectors_Å": [[6.397, -7.339, 0.03], [-7.823, -2.446, 5.362], [-4.971, -7.339, -5.421]], "the_16_nearest_atoms_from_the_guest_by_charge_Å": {"+2, not settled": [["O", -1.79, -0.62, -0.04], ["O", 1.03, -1.43, -0.73], ["O", -0.01, 1.09, -1.57], ["O", 0.28, -0.65, 1.91], ["O", 0.0, 1.8, 1.01], ["O", 1.46, 1.33, 0.81], ["O", -1.03, -1.49, -2.72], ["O", 2.79, -1.14, 1.4], ["O", -0.7, -3.22, 1.14], ["O", -2.81, 1.7, -1.19], ["Nb", 2.15, 0.23, 2.75], ["Nb", -3.56, 0.16, -0.05], ["Nb", -0.73, -2.25, 2.68], ["Nb", 0.74, -2.23, -2.77], ["Nb", 2.89, -2.28, -0.06], ["O", 2.56, 1.78, -1.96]], "+1, not settled": [["O", -1.79, -0.69, -0.22], ["O", 0.91, -1.51, -0.84], ["O", -0.79, 1.57, 0.92], ["O", 0.0, 0.92, -1.76], ["O", 1.72, 0.89, 0.49], ["O", 0.21, -0.79, 1.83], ["Nb", 2.1, 0.1, 2.56], ["O", 2.74, -1.43, 1.36], ["O", -1.16, -1.62, -2.93], ["O", 2.32, 1.56, -2.2], ["O", -2.9, 1.55, -1.36], ["O", 0.93, 3.35, -0.84], ["Nb", -0.81, -2.4, 2.52], ["O", -0.81, -3.35, 0.98], ["Nb", -3.59, -0.01, -0.2], ["Nb", -0.79, 2.54, 2.5]], "0": [["O", -0.08, 0.93, -1.67], ["O", -1.79, -0.76, -0.13], ["O", 0.93, -1.56, -0.77], ["O", -0.79, 1.53, 1.0], ["O", 1.74, 0.86, 0.54], ["O", 0.22, -0.82, 1.86], ["Nb", 2.09, 0.07, 2.61], ["O", 2.75, -1.47, 1.43], ["O", -1.14, -1.67, -2.84], ["O", -2.9, 1.51, -1.3], ["O", 0.95, 3.31, -0.75], ["Nb", -3.57, -0.06, -0.14], ["Nb", -0.78, -2.42, 2.57], ["O", 2.48, 1.59, -2.14], ["O", -0.79, -3.41, 1.05], ["Nb", -0.8, 2.51, 2.58]], "-2": [["O", -0.03, 0.98, -1.74], ["O", -1.88, -0.89, -0.11], ["O", -0.78, 1.68, 1.08], ["O", 1.16, -1.69, -0.8], ["O", 1.95, 0.93, 0.75], ["O", 0.37, -0.86, 2.21], ["O", -1.0, -1.66, -2.73], ["O", -2.79, 1.53, -1.18], ["Nb", 2.15, 0.05, 2.72], ["Nb", -3.52, -0.02, -0.05], ["O", 1.08, 3.31, -0.66], ["O", 2.86, -1.48, 1.52], ["O", -0.63, -3.35, 1.15], ["O", 2.59, 1.61, -2.03], ["Nb", 0.79, -2.38, -2.7], ["Nb", 0.71, 2.43, -2.69]]}}}, "notes": {"on all the methods": ["Charges from +2 to −2 were calculated, in a supercell of 70 atoms whose images lie 9.7 Å apart. There, at one mean-value k-point, away from Γ, VASP relaxed 80 defect structures with PBEsol, and then, with r²SCAN, the best at each charge that the defect held. A relaxation stops, often at its first step in the second functional, once it is predicted to gain under 4 meV more in the first or 8 meV in the second (16 after its first step), and that gain is counted. One that runs out of steps may have up to 50 meV left. The size correction (after Kumagai and Oba) uses a static permittivity of 17 to 58 by axis. Of the structures in PBEsol, 32 began from random distortions, at charges of +2, +1, 0 and −2, and 20 of these came to no usable end. Where PBEsol left other forms near the best there, the lowest few were relaxed in r²SCAN too. Last, two in PBEsol began from the best structure of a nearby charge. That stage found no clearly lower state that is counted.", "An electron that might trap itself beside it wasn't sought.", "This Sb has no valence electron left to give once the defect's charge is 0, so at +2 the further holes are on the host's atoms.", "Only the nearest neighbours are listed, so longer bonds may be left out.", "Every value leaves out spin–orbit coupling, which in r²SCAN hardly changes the host's gap.", "The host was relaxed with its symmetry kept. On a coarser k-mesh that both codes took, VASP's gap with the supercell's PAW files differs from our DFT code's in HSE06 by −0.085 eV (−2.1%), and in DD-RSH-CAM by −0.088 eV (−1.8%). The conduction-band bottom is set by our DFT code's gap, so depths below it from VASP's cells would change by as much against VASP's own.", "DD-RSH-CAM's share of exact exchange comes from the electronic permittivity in r²SCAN, and wasn't made self-consistent. Fitted to the screening in the random-phase approximation on r²SCAN's bands, its inverse range is 1.41 Å⁻¹.", "The search can still miss a lower structure. In 91 settled defects of a random sample, twelve further random starting structures at each charge that they held lowered the least energy at some Fermi level by over 0.1 eV in 11, in r²SCAN's first supercell. The median of those falls was 0.4 eV (17% of the gap), and the largest 1.9 eV. Counting unstable charges too, 27 of 424 states fell by over 0.1 eV. This record's values include no such further random structures.", "To scale any error here, 0.1 eV is 2.5% of this crystal's gap in HSE06. The tests and other runs of ours that the methods' notes cite mostly used earlier builds of the programs."], "on r²SCAN": ["Aligned by the mean electrostatic potential, HSE06's valence-band top lies 0.70 eV below r²SCAN's, and its conduction-band bottom 0.35 eV above r²SCAN's, whose gap is 3.01 eV with the supercell's settings. Unless it is said below, a deep level stays put while those edges move, so its depth changes by that edge's shift.", "With r²SCAN, VASP also relaxed the states that are stable or nearly so in a larger supercell, of 168 atoms whose images lie 12.8 Å apart, and corrected them likewise. That changed their energies by +0.12 eV at +2, +0.03 eV at +1, 0.00 eV at 0 and +0.10 eV at −2. The results include those changes, while the structures and the relaxation that follows a capture are the first cell's. Any other charge takes the change of the nearest one that was repeated. Counting from the valence-band top, the first cell alone gave (+2/+1) at 0.19 eV; (+1/0) at 0.84 eV; (0/−2) unsettled at 3.77 eV. Not all of that is settled.", "The level (0/−2) is where those two charges cross, but the charge −1 may be stable between them, since its hole might trap itself in so polar a crystal, and no distortion that would trap it was calculated. The charge of 0 may not be stable at all, since the state at a charge of −1 may lie lower.", "At a charge of 0, it has 6 O at 1.92 to 2.04 Å, where Nb had 6 O at 1.80 to 2.22 Å. At a charge of +1, with one unpaired electron and 61% of the atoms' spin on one O, it has 6 O at 1.94 to 2.00 Å, where Nb had 5 O at 1.80 to 2.13 Å. At a charge of +2, it has 6 O at 1.89 to 2.14 Å, where Nb had 6 O at 1.80 to 2.22 Å, and one O atom has moved 0.7 Å off its site, and two O have formed a bond of 1.55 Å. At a charge of −2, it has 6 O at 2.00 to 2.40 Å, where Nb had 6 O at 1.80 to 2.22 Å.", "The following capture's numbers are only for information, and aren't settled, since the energy of one of its two charges isn't. At a charge of +1 the defect can capture an electron from the conduction-band bottom, which frees 3.25 eV. The atoms then move, by 2.5 amu^½ Å in mass-weighted distance, and give 1.15 eV to phonons, so the emission peaks at 2.10 eV. Of that relaxation, 0.28 eV is the correction for the cell's size, mostly for the ions' polarisation beyond it. The motion and its forces are only those within the cell. By the forces that set off that motion, the phonons' mean energy is 55 meV, and so the Huang–Rhys factor is 21. That makes the band 0.59 eV wide at half its height in the cold, and 0.67 eV at 300 K. The two states' parabolas cross 0.96 eV up, which is the classical barrier to capture without light. Any error in HSE06's gap passes into these energies.", "These further numbers aren't settled. With a calculated band mass of 3.9 free-electron masses, a hydrogen-like model would bind the hole at a charge of −1 by roughly 0.22 eV, though it doesn't hold for so tight an orbit.", "At a charge of +2, but for the move of the valence-band top to HSE06's, holes are bound hardly more deeply than in the perfect crystal, if at all, and may lie on the host. So that charge isn't counted. At a charge of +1, but for the move of the valence-band top to HSE06's, holes are bound hardly more deeply than in the perfect crystal, if at all, and may lie on the host. So that charge isn't counted. Whether a charge more positive than 0 is stable isn't known, since that turns on an energy that this method can't give.", "These numbers aren't settled, and are only for information. With the Fermi level at the valence-band top, the formation energy came out at −0.79 eV at a charge of +2 and −0.70 eV at +1. Counted from the valence-band top, the runs put the level (+2/+1) at 0.10 eV and the level (+1/0) at 0.81 eV.", "O₂ is taken as no richer than at 1000 K and 1 bar, and all else is at 0 K. With the Fermi level less than 0.19 eV below the conduction-band bottom its energy is below zero, so it would form until it had pushed the Fermi level back.", "The level (0/−2) lies inside r²SCAN's own conduction band, and would leave the gap if it moved with that edge to HSE06's. In such a compound of Nb, HSE06's gap may be too wide as well as too narrow, and the levels' depths err with it. The edges' error also passes into the formation energies of charged states, and of those with a shallow or localised carrier.", "The chemical potentials rest on energies at 0 K in r²SCAN, by our DFT code, of the elements, the host and any competing phases, each relaxed within its symmetry and searched for lower magnetic states in small cells. Those phases were picked from lists of known and predicted crystals by earlier calculations and learned potentials' estimates, so one may have been missed. Unmeasured cells that seem to be only the host with a little of the guest weren't counted.", "The formation energy depends only on the difference between the two chemical potentials, and other pairs may give the same.", "The potentials depend on a compound of which our lists have no measured structure. If it isn't really so stable, the defect would usually cost less.", "Between the charges +2 and +1 this Sb's Bader charge changes by only 0.04 e, so the carriers that make that difference probably lie mostly on the host's atoms.", "Between the charges +1 and 0 this Sb's Bader charge changes by only 0.01 e, so the carriers that make that difference probably lie mostly on the host's atoms."], "on HSE06": ["Our DFT code then relaxed the perfect cell and four of the defect's structures in HSE06, on the same lattice. The perfect cell's atoms moved by up to 0.11 Å, which gained 1.05 eV, and the defect's structures were given the same moves beforehand. The valence-band top and the gap of 4.08 eV are HSE06's by our DFT code for the crystal's own cell, whose atoms were relaxed likewise, but on a k-mesh and with its symmetry kept. That widened the gap by 0.02 eV.", "The study in r²SCAN has these doubts. At a charge of +2, but for the move of the valence-band top to HSE06's, holes are bound hardly more deeply than in the perfect crystal, if at all, and may lie on the host. So that charge isn't counted. At a charge of +1, but for the move of the valence-band top to HSE06's, holes are bound hardly more deeply than in the perfect crystal, if at all, and may lie on the host. So that charge isn't counted. Whether a charge more positive than 0 is stable isn't known, since that turns on an energy that this method can't give. The hybrid started only from its structures, so a level beside a charge of +2 and +1 isn't settled here either.", "At a charge of +2, some of the holes are in a bond between the host's own O atoms. In HSE06 the lowest such bond that we found in the perfect crystal, calculated likewise, has its own level (+2/0) 0.92 eV above the valence-band top. The defect's state in HSE06 lies 0.70 eV higher than it would with such holes in such bonds far away, so they are taken as the host's, and that method counts no charge from +2 up. Whether a charge more positive than +1 is stable isn't known.", "At each structure's end our DFT code searched for a lower electronic state, with the net spin free. The atoms were held in that search, so it can miss a state that is lower only once they have moved. For the states that count it found none more than 0.03 eV lower.", "With r²SCAN, VASP also relaxed the states that are stable or nearly so in a larger supercell, of 168 atoms whose images lie 12.8 Å apart, and corrected them likewise. That changed their energies by +0.12 eV at +2, +0.03 eV at +1, 0.00 eV at 0 and +0.10 eV at −2. HSE06 wasn't run in that cell, and its energies at those charges are given the same changes. Any other charge takes the change of the nearest one that was repeated.", "As the Fermi level rises through the gap, the defect's charge seems to go from +2 to +1, then 0, then −2. (+2/+1) isn't settled, and came out 0.40 eV above the valence-band top and 3.69 eV below the conduction-band bottom. (+1/0) isn't settled, and came out 0.74 eV above the valence-band top and 3.34 eV below the conduction-band bottom. (0/−2) isn't settled: at a charge of −1, its hole might trap itself in so polar a crystal, and no distortion that would trap it was calculated. Whatever that state's energy, the charges 0 and −2 cross 3.68 eV above the valence-band top and 0.40 eV below the conduction-band bottom. The charge of 0 may not be stable at all, since the state at a charge of −1 may lie lower.", "Counting from the valence-band top, the study from r²SCAN's energies, in HSE06's gap of 4.06 eV on r²SCAN's structure, has (+2/+1) at 0.09 eV; (+1/0) at 0.81 eV; (0/−2) unsettled at 3.82 eV. Not all of that study's levels are settled.", "At a charge of 0, it has 6 O at 1.91 to 2.04 Å, where Nb had 6 O at 1.76 to 2.22 Å. At a charge of +1, with one unpaired electron and 78% of the atoms' spin on one O, it has 6 O at 1.94 to 2.02 Å, where Nb had 5 O at 1.76 to 2.13 Å. At a charge of +2, it has 6 O at 1.88 to 2.14 Å, where Nb had 6 O at 1.76 to 2.22 Å, and one O atom has moved 0.7 Å off its site, and two O have formed a bond of 1.49 Å. At a charge of −2, it has 4 O at 1.97 to 2.31 Å, where Nb had 5 O at 1.76 to 2.13 Å (of which 1 O is now 2.41 Å away).", "The defect's own relaxation in HSE06 gained 0.13 eV at +2, 0.09 eV at +1, 0.07 eV at 0 and 0.22 eV at −2.", "The following capture's numbers are only for information, and aren't settled, since its level isn't. At a charge of +1 the defect can capture an electron from the conduction-band bottom, which frees 3.34 eV. The atoms then move, by 2.9 amu^½ Å in mass-weighted distance, and give 1.44 eV to phonons, so the emission peaks at 1.90 eV. Of that relaxation, 0.30 eV is the correction for the cell's size, mostly for the ions' polarisation beyond it. The motion and its forces are only those within the cell. By the forces that set off that motion, the phonons' mean energy is 54 meV, and so the Huang–Rhys factor is 27. That makes the band 0.65 eV wide at half its height in the cold, and 0.74 eV at 300 K. The two states' parabolas cross 0.63 eV up, which is the classical barrier to capture without light. Any error in HSE06's gap passes into these energies.", "In such a compound of Nb, HSE06's gap may be too wide as well as too narrow, and the levels' depths err with it.", "The search can miss holes that are trapped on separate anions, and the hybrid was given a further start for them only where its notes say so, on one choice of atoms. So a state with several holes may lie lower than any here, by some tenths of an eV or more, which would move or add levels on the valence band's side."], "on DD-RSH-CAM": ["Our DFT code then relaxed the perfect cell and four of the defect's structures in DD-RSH-CAM, on the same lattice. The perfect cell's atoms moved by up to 0.15 Å, which gained 1.88 eV, and the defect's structures were given the same moves beforehand. The valence-band top and the gap of 4.82 eV are DD-RSH-CAM's by our DFT code for the crystal's own cell, whose atoms were relaxed likewise, but on a k-mesh and with its symmetry kept. That hardly changed the gap. DD-RSH-CAM's share of exact exchange falls from 100% at short range to 18% at long range, which is the inverse of the crystal's electronic permittivity, and is half way between at 0.3 Å. Where a band edge is made of d levels whose shell isn't full, DD-RSH-CAM's gap can be far too wide: by 1 to 3 eV in the monoxides from MnO to NiO (Liu et al., 2020, J. Phys.: Condens. Matter 32, 015502). In our tests it is 0.7 eV too wide in TiO₂, whose shell is empty, and in LiCoO₂, whose cobalt has no moment, it is 6.5 eV where HSE06 gives 4.2.", "The study in r²SCAN has these doubts. At a charge of +2, but for the move of the valence-band top to HSE06's, holes are bound hardly more deeply than in the perfect crystal, if at all, and may lie on the host. So that charge isn't counted. At a charge of +1, but for the move of the valence-band top to HSE06's, holes are bound hardly more deeply than in the perfect crystal, if at all, and may lie on the host. So that charge isn't counted. Whether a charge more positive than 0 is stable isn't known, since that turns on an energy that this method can't give. The hybrid started only from its structures, so a level beside a charge of +2 and +1 isn't settled here either.", "At a charge of +2, some of the holes are in a bond between the host's own O atoms. In DD-RSH-CAM the lowest such bond that we found in the perfect crystal, calculated likewise, has its own level (+2/0) 1.52 eV above the valence-band top. The defect's state in DD-RSH-CAM lies 0.68 eV higher than it would with such holes in such bonds far away, so they are taken as the host's, and that method counts no charge from +2 up. Whether a charge more positive than +1 is stable isn't known.", "At each structure's end our DFT code searched for a lower electronic state, with the net spin free. The atoms were held in that search, so it can miss a state that is lower only once they have moved. For the states that count it found none more than 0.03 eV lower.", "With r²SCAN, VASP also relaxed the states that are stable or nearly so in a larger supercell, of 168 atoms whose images lie 12.8 Å apart, and corrected them likewise. That changed their energies by +0.12 eV at +2, +0.03 eV at +1, 0.00 eV at 0 and +0.10 eV at −2. DD-RSH-CAM wasn't run in that cell, and its energies at those charges are given the same changes. Any other charge takes the change of the nearest one that was repeated.", "As the Fermi level rises through the gap, the defect's charge seems to go from +2 to +1, then 0, then −2. (+2/+1) isn't settled, and came out 0.79 eV above the valence-band top and 4.03 eV below the conduction-band bottom. (+1/0) isn't settled, and came out 1.57 eV above the valence-band top and 3.25 eV below the conduction-band bottom. (0/−2) isn't settled: at a charge of −1, its hole might trap itself in so polar a crystal, and no distortion that would trap it was calculated. Whatever that state's energy, the charges 0 and −2 cross 4.24 eV above the valence-band top and 0.58 eV below the conduction-band bottom. The charge of 0 may not be stable at all, since the state at a charge of −1 may lie lower.", "Counting from the valence-band top, the study from r²SCAN's energies, in HSE06's gap of 4.1 eV, has (+2/+1) at 0.09 eV; (+1/0) at 0.81 eV; (0/−2) unsettled at 3.82 eV. That puts (+2/+1) 3.97 eV and (+1/0) 3.25 eV below HSE06's conduction-band bottom. Not all of that study's levels are settled.", "At a charge of 0, it has 6 O at 1.90 to 2.03 Å, where Nb had 6 O at 1.75 to 2.21 Å. At a charge of +1, with one unpaired electron and 85% of the atoms' spin on one O, it has 6 O at 1.93 to 2.01 Å, where Nb had 5 O at 1.75 to 2.12 Å. At a charge of +2, it has 6 O at 1.87 to 2.13 Å, where Nb had 5 O at 1.75 to 2.12 Å, and one O atom has moved 0.7 Å off its site, and two O have formed a bond of 1.47 Å. At a charge of −2, it has 3 O at 1.94 to 2.09 Å, where Nb had 5 O at 1.75 to 2.12 Å (of which 2 O are now 2.39 to 2.46 Å away).", "The defect's own relaxation in DD-RSH-CAM gained 0.21 eV at +2, 0.15 eV at +1, 0.07 eV at 0 and 0.32 eV at −2.", "The following capture's numbers are only for information, and aren't settled, since its level isn't. At a charge of +1 the defect can capture an electron from the conduction-band bottom, which frees 3.25 eV. The atoms then move, by 3.0 amu^½ Å in mass-weighted distance, and give 1.57 eV to phonons, so the emission peaks at 1.68 eV. Of that relaxation, 0.32 eV is the correction for the cell's size, mostly for the ions' polarisation beyond it. The motion and its forces are only those within the cell. By the forces that set off that motion, the phonons' mean energy is 55 meV, and so the Huang–Rhys factor is 29. That makes the band 0.69 eV wide at half its height in the cold, and 0.78 eV at 300 K. The two states' parabolas cross 0.45 eV up, which is the classical barrier to capture without light. Any error in DD-RSH-CAM's gap passes into these energies.", "The search can miss holes that are trapped on separate anions, and the hybrid was given a further start for them only where its notes say so, on one choice of atoms. So a state with several holes may lie lower than any here, by some tenths of an eV or more, which would move or add levels on the valence band's side."]}, "run_times": ["HSE06 single point, with a search for lower states, in our DFT code, 2 runs (70 atoms): 276 to 333 s each on 8 vCPUs (AMD EPYC, Intel Xeon).", "HSE06 relaxation, with a search for lower states, in our DFT code, 5 runs (70 atoms): 216 to 1,689 s each on 8 vCPUs (AMD EPYC, Intel Xeon).", "HSE06 band edges of the host in our DFT code (14 atoms): 23 s on 16 vCPUs (AMD EPYC).", "HSE06 relaxation of the host's own cell in our DFT code (14 atoms): 71 s on 8 vCPUs (AMD EPYC).", "HSE06 band edges of the host in our DFT code (14 atoms): 105 s on 8 vCPUs (Intel Xeon).", "DD-RSH-CAM single point, with a search for lower states, in our DFT code, 2 runs (70 atoms): 217 to 458 s each on 8 vCPUs (AMD EPYC, Intel Xeon).", "DD-RSH-CAM relaxation, with a search for lower states, in our DFT code, 5 runs (70 atoms): 336 to 4,052 s each on 8 vCPUs (AMD EPYC, Intel Xeon).", "DD-RSH-CAM band edges of the host in our DFT code (14 atoms): 26 s on 16 vCPUs (AMD EPYC).", "DD-RSH-CAM relaxation of the host's own cell in our DFT code (14 atoms): 243 s on 8 vCPUs (Intel Xeon).", "DD-RSH-CAM band edges of the host in our DFT code (14 atoms): 176 s on 8 vCPUs (Intel Xeon).", "HSE06 single point of a reference in our DFT code, 2 runs (1 to 2 atoms): 20 to 36 s each on 8 vCPUs (AMD EPYC).", "r²SCAN single point, with a search for lower states, in our DFT code, 5 runs (70 atoms): 42 to 97 s each on 8 vCPUs (AMD EPYC, Intel Xeon).", "r²SCAN single point of a reference in our DFT code, 2 runs (1 to 2 atoms): 5 s each on 8 vCPUs (AMD EPYC).", "G₀W₀ of the host in our DFT code (14 atoms): 17 s on 16 vCPUs (AMD EPYC).", "G₀W₀ of a doped supercell in our DFT code (70 atoms): 148 s on 16 vCPUs (Intel Xeon)."]}